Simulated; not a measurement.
{"material": "amorphous SiO₂/largely crystalline HfO₂ with an oxide layer of 75% Al and 25% W", "family": "dipole layers between amorphous silica and largely crystalline hafnia", "design": {"dopant": "W", "codopant": "Al", "share": 75}, "added_cations_1e14_per_cm2": {"Al": 5.44, "W": 1.81}, "method": "Learned potentials made this structure. NEP89 quenched the two films, and PET-MAD relaxed them, and then, with every mass set to 25 u, melted the middle of the stack at 5000 K, held it at 3200 K for 4.5 ps, cooled it to 1400 K in 9 ps and then to 100 K, and relaxed it. r²SCAN at 500 eV (PAW, Γ point, dipole correction) then relaxed it for up to 12 steps, towards 0.12 eV/Å. Atoms tagged 0 stayed where the potentials put them, and those tagged 2 moved as one body. The undoped stacks' and crystalline oxides' values were calculated beforehand in the DFT code, with the same PAW files. A threshold shift is the vacuum step of a blank, which is the same stack with a layer of HfO₂, less this stack's.", "check_against_measurements": "This method missed its check: for six elements, differences between mean shifts were 0.32 V off, where 0.25 was allowed and predicting no change gives 0.44. That supports a large change's direction, and not its size. The other quantities are unchecked. Measured with Al alone, in other stacks: +40 mV for each 10¹⁴/cm² (Suarez-Segovia et al., IEEE Electron Device Letters), and +0.12 V for 0.56 nm of its oxide (Zheng et al., IEEE Transactions on Electron Devices, 2022). No measured shift was compared for W.", "limits": "There is no silicon channel, gate metal or fixed charge, and the layer was put at the interface by hand. The potentials have no explicit long-range electrostatics. PET-MAD's energies favour large dipoles more than r²SCAN's do, so it probably exaggerates differences between layers. The slab's free faces can set its gap. The melt's height is fixed by an assumed volume for each oxide, which the added thickness mostly repeats.", "note": "This is one small glass. Its step scatters from glass to glass by 0.6 to 1.2 V, depending on the layer, so only the mean of many is a prediction. A state's shares are as the DFT code divides it among the atoms, and another division would give other shares.", "zero_of_the_shifts": "The blank only adds HfO₂ to HfO₂, which should shift nothing, yet its vacuum step lies 0.26 ± 0.05 V from that of the stack with no layer, for an unknown cause. So the zero of these shifts is unsure by about that much, and those from the blank were mostly more negative than the measured ones.", "threshold_shift_of_all_cells_V": {"mean": 0.065, "standard_error": 0.077, "cells": 125, "mean_from_the_stack_with_no_layer": 0.329}, "r2SCAN": {"vacuum_step_hafnia_less_silica_eV": -2.277, "slab_gap_eV": 2.751, "highest_filled_state_shares": {"Si": 0.0, "O": 0.94, "Hf": 0.01, "Al": 0.05, "W": 0.0}, "lowest_empty_state_shares": {"Si": 0.0, "O": 0.39, "Hf": 0.03, "Al": 0.02, "W": 0.56}, "threshold_shift_V": 0.194, "largest_force_left_eV_per_angstrom": 0.119, "dopants": {"Al": {"effective_coordination_number": 4.25, "oxygen_bond_angstrom": 1.812, "share_of_its_oxygens_on_Si": 0.29, "share_of_its_oxygens_on_Hf": 0.57}, "W": {"effective_coordination_number": 4.47, "oxygen_bond_angstrom": 1.832, "share_of_its_oxygens_on_Si": 0.1, "share_of_its_oxygens_on_Hf": 0.7}}, "Si_O_Si_bridges": 44, "oxygens_on_one_Si": 8, "O_O_bonds": 0}, "structure_from_the_learned_potentials": {"cell_angstrom": [10.5, 10.5, 29.0], "elements": "Si Si Si O O Si O Si O O O O O Si O Si O Si O O O Si O O Si O O O O O Si Si Si O Si Si O Si O O O O Si O Si O O O O O Si Si O O O Si Si O O O Si O O Si O O O O O O O O Hf O O O Hf O O O O O O O O O O O Hf Hf O O O O Hf O Hf Hf Hf Hf Hf O O O O Hf O Hf O Hf Hf O O O O Hf O O Hf O Hf Hf Hf O O Hf Hf O Hf Hf O O O O Hf O O O O O O O O O O Al O O Al O O W Al O O O Al O Al O O O O W O Al O", "tags": "10000010011110101010001000001111110011000001101000111111111011110110100012221221221222211111122111212121121212221121112221122111221221211122122111111111111111111111111", "positions_angstrom": [[4.817, 9.11, 12.179], [4.351, 6.326, 8.819], [2.448, 8.462, 7.97], [2.838, 4.144, 6.13], [7.627, 9.33, 5.272], [5.653, 1.527, 7.72], [5.262, 0.639, 8.973], [7.677, 0.293, 5.967], [6.146, 0.677, 6.4], [9.16, 4.892, 11.982], [9.26, 0.023, 12.024], [4.012, 6.178, 10.413], [4.12, 10.467, 12.782], [7.079, 5.138, 6.073], [7.911, 2.12, 12.312], [1.261, 4.443, 6.38], [3.544, 5.056, 12.86], [0.442, 7.311, 6.321], [4.61, 9.153, 10.569], [1.574, 8.473, 6.587], [0.241, 3.421, 5.579], [9.214, 2.897, 5.895], [6.962, 4.302, 10.758], [8.537, 1.519, 5.236], [8.112, 7.9, 5.902], [5.745, 7.101, 8.661], [7.882, 7.853, 7.523], [10.353, 6.924, 7.772], [9.325, 4.638, 9.337], [10.315, 2.492, 11.527], [1.087, 7.575, 10.684], [9.072, 1.455, 11.367], [9.867, 9.235, 12.736], [0.658, 6.14, 10.097], [7.291, 6.694, 8.512], [4.309, 4.074, 6.809], [5.208, 2.217, 11.786], [7.141, 8.148, 13.609], [3.362, 9.729, 8.318], [4.557, 2.524, 7.121], [8.149, 4.062, 5.511], [8.451, 0.153, 7.385], [8.473, 1.536, 8.253], [10.495, 8.404, 11.508], [4.053, 10.343, 9.622], [7.405, 5.312, 7.664], [1.594, 8.422, 9.392], [3.285, 7.091, 7.884], [7.002, 2.208, 8.323], [9.685, 7.836, 5.468], [3.86, 1.398, 11.962], [8.339, 5.088, 10.568], [7.961, 6.598, 9.993], [2.104, 7.164, 11.853], [9.792, 3.093, 14.037], [10.187, 3.749, 12.548], [2.477, 3.851, 13.284], [8.88, 1.251, 9.782], [1.108, 4.468, 12.678], [4.376, 4.826, 8.243], [3.532, 6.437, 11.95], [6.384, 9.143, 12.588], [2.134, 3.42, 14.811], [0.046, 5.539, 8.746], [0.984, 4.418, 8.0], [3.216, 0.872, 10.543], [2.806, 2.407, 12.628], [9.368, 2.627, 7.493], [6.788, 8.816, 15.15], [7.318, 6.586, 5.338], [1.026, 5.926, 5.742], [5.529, 4.662, 5.883], [1.711, 9.918, 19.73], [3.829, 6.455, 21.941], [6.316, 1.209, 23.7], [3.829, 9.955, 21.943], [6.047, 3.01, 19.469], [6.358, 6.456, 21.744], [1.111, 6.451, 21.765], [5.182, 4.684, 20.198], [6.315, 4.707, 23.698], [3.517, 1.201, 23.761], [5.277, 1.125, 19.922], [8.756, 8.203, 23.764], [1.071, 4.702, 23.721], [6.316, 8.212, 23.694], [9.085, 2.948, 21.949], [4.75, 0.647, 16.116], [6.309, 9.991, 19.407], [0.357, 9.915, 15.939], [5.323, 8.248, 19.93], [10.026, 3.154, 18.052], [2.809, 5.449, 16.375], [6.358, 9.962, 21.74], [2.368, 6.452, 23.344], [8.296, 9.925, 19.285], [1.281, 6.351, 19.751], [8.714, 4.781, 17.277], [10.203, 1.2, 22.244], [9.139, 1.287, 18.468], [7.609, 9.953, 23.328], [0.461, 9.735, 18.123], [1.112, 9.953, 21.763], [2.44, 1.334, 19.473], [10.45, 4.753, 20.184], [2.367, 2.951, 23.344], [2.159, 7.254, 18.009], [10.2, 4.7, 22.246], [7.18, 4.676, 18.644], [7.609, 6.453, 23.331], [2.368, 9.952, 23.345], [9.085, 9.951, 21.947], [0.039, 8.175, 20.188], [10.451, 1.221, 20.009], [6.36, 2.951, 21.741], [1.136, 3.154, 19.514], [9.83, 1.113, 16.376], [6.85, 3.87, 13.741], [7.608, 2.95, 23.33], [3.516, 8.202, 23.76], [4.947, 4.705, 22.225], [0.661, 2.765, 15.991], [6.22, 6.284, 19.536], [1.113, 2.947, 21.762], [3.831, 2.954, 21.945], [9.413, 8.374, 18.585], [3.28, 1.356, 17.608], [2.362, 4.756, 19.373], [4.946, 8.206, 22.222], [4.948, 1.205, 22.224], [2.621, 8.096, 20.179], [1.072, 8.204, 23.721], [8.755, 4.7, 23.762], [7.779, 6.183, 16.064], [10.201, 8.203, 22.246], [7.831, 2.212, 19.507], [6.244, 9.095, 17.444], [8.162, 3.451, 16.036], [1.072, 1.204, 23.721], [8.758, 1.199, 23.763], [7.06, 0.91, 17.532], [9.086, 6.452, 21.952], [3.515, 4.704, 23.759], [3.453, 9.76, 18.374], [4.588, 3.112, 17.926], [3.742, 7.986, 18.774], [8.719, 8.298, 13.396], [10.341, 6.445, 18.046], [6.621, 5.313, 14.814], [0.258, 9.761, 13.987], [5.368, 4.948, 15.886], [6.404, 0.085, 16.071], [7.442, 7.853, 16.64], [4.356, 7.639, 12.687], [9.033, 8.784, 16.619], [1.938, 2.891, 17.54], [8.047, 2.696, 14.377], [7.702, 7.274, 18.47], [6.553, 3.235, 12.058], [6.674, 6.642, 13.68], [7.285, 1.081, 14.858], [4.669, 6.429, 18.237], [1.074, 7.731, 15.601], [1.285, 6.323, 16.62], [0.155, 4.884, 16.14], [4.325, 4.843, 17.2], [1.889, 0.751, 16.187]]}, "structure_after_r2SCAN": {"cell_angstrom": [10.5, 10.5, 29.0], "elements": "Si Si Si O O Si O Si O O O O O Si O Si O Si O O O Si O O Si O O O O O Si Si Si O Si Si O Si O O O O Si O Si O O O O O Si Si O O O Si Si O O O Si O O Si O O O O O O O O Hf O O O Hf O O O O O O O O O O O Hf Hf O O O O Hf O Hf Hf Hf Hf Hf O O O O Hf O Hf O Hf Hf O O O O Hf O O Hf O Hf Hf Hf O O Hf Hf O Hf Hf O O O O Hf O O O O O O O O O O Al O O Al O O W Al O O O Al O Al O O O O W O Al O", "tags": "10000010011110101010001000001111110011000001101000111111111011110110100012221221221222211111122111212121121212221121112221122111221221211122122111111111111111111111111", "positions_angstrom": [[4.876, 9.17, 12.14], [4.351, 6.326, 8.819], [2.448, 8.462, 7.97], [2.838, 4.144, 6.13], [7.627, 9.33, 5.272], [5.653, 1.527, 7.72], [5.318, 0.594, 8.957], [7.677, 0.293, 5.967], [6.146, 0.677, 6.4], [9.249, 4.99, 11.94], [9.391, 0.135, 11.973], [4.04, 6.224, 10.409], [4.187, 10.522, 12.75], [7.079, 5.138, 6.073], [8.047, 2.227, 12.296], [1.261, 4.443, 6.38], [3.682, 5.147, 12.816], [0.442, 7.311, 6.321], [4.594, 9.148, 10.55], [1.574, 8.473, 6.587], [0.241, 3.421, 5.579], [9.214, 2.897, 5.895], [7.022, 4.335, 10.736], [8.537, 1.519, 5.236], [8.112, 7.9, 5.902], [5.745, 7.101, 8.661], [7.882, 7.853, 7.523], [10.353, 6.924, 7.772], [9.347, 4.681, 9.323], [10.408, 2.604, 11.402], [1.135, 7.577, 10.662], [9.175, 1.553, 11.315], [9.999, 9.334, 12.638], [0.739, 6.131, 10.086], [7.291, 6.694, 8.512], [4.309, 4.074, 6.809], [5.324, 2.222, 11.777], [7.264, 8.267, 13.452], [3.362, 9.729, 8.318], [4.557, 2.524, 7.121], [8.149, 4.062, 5.511], [8.451, 0.153, 7.385], [8.473, 1.536, 8.253], [10.527, 8.426, 11.434], [4.081, 10.343, 9.593], [7.405, 5.312, 7.664], [1.601, 8.432, 9.376], [3.285, 7.091, 7.884], [7.002, 2.208, 8.323], [9.685, 7.836, 5.468], [3.948, 1.442, 11.906], [8.378, 5.146, 10.547], [7.978, 6.645, 9.988], [2.169, 7.242, 11.847], [9.977, 3.21, 13.92], [10.326, 3.864, 12.422], [2.614, 3.941, 13.151], [8.904, 1.276, 9.768], [1.257, 4.559, 12.522], [4.376, 4.826, 8.243], [3.608, 6.533, 11.936], [6.472, 9.235, 12.439], [2.312, 3.557, 14.682], [0.079, 5.556, 8.74], [0.984, 4.418, 8.0], [3.285, 0.915, 10.502], [2.898, 2.489, 12.509], [9.368, 2.627, 7.493], [6.888, 8.921, 14.99], [7.318, 6.586, 5.338], [1.026, 5.926, 5.742], [5.529, 4.662, 5.883], [1.961, 10.107, 19.486], [4.11, 6.671, 21.702], [6.597, 1.425, 23.461], [4.11, 10.17, 21.704], [6.285, 3.213, 19.234], [6.639, 6.671, 21.504], [1.392, 6.667, 21.525], [5.424, 4.892, 19.96], [6.596, 4.922, 23.458], [3.797, 1.417, 23.522], [5.499, 1.339, 19.731], [9.037, 8.419, 23.524], [1.351, 4.918, 23.481], [6.597, 8.428, 23.454], [9.366, 3.164, 21.71], [4.936, 0.807, 15.882], [6.576, 10.228, 19.219], [0.582, 10.092, 15.734], [5.583, 8.471, 19.712], [10.24, 3.332, 17.858], [3.032, 5.645, 16.129], [6.639, 10.178, 21.5], [2.648, 6.668, 23.105], [8.556, 10.088, 19.079], [1.572, 6.56, 19.515], [8.944, 4.972, 17.082], [10.484, 1.416, 22.005], [9.36, 1.462, 18.264], [7.89, 10.169, 23.089], [0.694, 9.903, 17.892], [1.393, 10.169, 21.524], [2.671, 1.529, 19.24], [10.724, 4.972, 19.947], [2.648, 3.167, 23.104], [2.401, 7.468, 17.763], [10.481, 4.916, 22.007], [7.434, 4.86, 18.467], [7.889, 6.669, 23.092], [2.648, 10.168, 23.105], [9.366, 10.167, 21.708], [0.308, 8.382, 19.954], [10.696, 1.42, 19.781], [6.641, 3.167, 21.502], [1.378, 3.348, 19.271], [10.017, 1.266, 16.19], [6.98, 3.965, 13.673], [7.889, 3.165, 23.091], [3.797, 8.418, 23.521], [5.228, 4.921, 21.985], [0.817, 2.929, 15.814], [6.454, 6.492, 19.31], [1.394, 3.162, 21.522], [4.112, 3.17, 21.706], [9.661, 8.553, 18.355], [3.494, 1.564, 17.369], [2.626, 4.958, 19.107], [5.227, 8.422, 21.983], [5.229, 1.42, 21.985], [2.897, 8.296, 19.94], [1.352, 8.42, 23.482], [9.035, 4.915, 23.522], [8.01, 6.351, 15.853], [10.482, 8.418, 22.007], [8.049, 2.355, 19.311], [6.472, 9.246, 17.281], [8.385, 3.599, 15.9], [1.353, 1.42, 23.482], [9.039, 1.415, 23.523], [7.186, 1.058, 17.39], [9.367, 6.668, 21.712], [3.796, 4.92, 23.52], [3.679, 9.971, 18.133], [4.807, 3.301, 17.713], [3.999, 8.211, 18.521], [8.844, 8.466, 13.361], [10.607, 6.637, 17.827], [6.812, 5.464, 14.65], [0.485, 9.886, 13.799], [5.603, 5.173, 15.777], [6.577, 0.202, 15.904], [7.666, 8.012, 16.438], [4.426, 7.719, 12.708], [9.226, 8.985, 16.409], [2.154, 3.09, 17.333], [8.23, 2.813, 14.248], [7.969, 7.423, 18.251], [6.632, 3.281, 12.032], [6.846, 6.746, 13.475], [7.52, 1.185, 14.749], [4.891, 6.645, 18.035], [1.293, 7.915, 15.364], [1.512, 6.512, 16.388], [0.362, 5.078, 15.933], [4.504, 5.042, 17.032], [2.078, 0.945, 15.976]]}, "run_times": ["melt and quench of 2 cells with the learned potential PET-MAD, 64 runs (167 atoms): 2,477 to 5,431 s each on 4 vCPUs (AMD EPYC, Intel Xeon).", "r²SCAN relaxation, 128 runs (167 atoms): 90 to 1,024 s each on 16 vCPUs (AMD EPYC, Intel Xeon).", "HSE06 single point, 4 runs (167 atoms): 403 to 511 s each on 16 vCPUs (AMD EPYC)."]}